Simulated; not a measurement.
{"material": "LiPtAl2", "space_group": "Fm-3m (225)", "method": "Plane-wave PAW DFT in our DFT code, on a perfect, fully ordered crystal, which may really be disordered, or stable only at another pressure or temperature. The main method, r²SCAN, relaxed it at 0 K within its space group, and searched its primitive cell for a lower electronic or magnetic state. Its Fermi surface is in r²SCAN, PBEsol, LAK (the meta-GGA of Lebeda, Aschebrock and Kümmel), HSE06 and r²SCAN with spin–orbit coupling, all from that structure and any moments, with no further search. Spin–orbit coupling is left out unless it's named. The interpolated bands were cut into sheets at a row of energies, for a thermal mean at 295 K, and Chambers's formula was summed over the electrons' semiclassical orbits on them, without magnetic breakdown. Except in any section on phonons, the scattering isn't calculated. Every state is assumed to have either the same mean free path λ or the same relaxation time, whose size then cancels from the weak-field Hall coefficient.", "definitions": "The Hall tensor R is that of E = (R B) × J, and is negative for electrons. Its mean is a third of its trace. The Hall density is 1/|eR|, from that mean, and counts the carriers only for a single round pocket. ρλ is the resistivity times an equal path, and its mean is that of the mean conductivity. The Hall mobility is the size of the mean R over the mean resistivity, so in an anisotropic metal it mixes directions. It's left out where the anisotropy is extreme, or puts it above the mobility for every choice of axes. The ballistic conductance is per area of the named plane. x lies along a, y in the plane of a and b, and z at right angles to both.", "tests": "Our tests, as shares of a Hall tensor's largest component (or of 0.5e-10 m³/C, if that is more), for assumed scattering: in the main method, finer meshes and sheets moved about 4,000 metals' tensors at 0 K by a median 0.3%, about one in 100 by over 10%, and the worst by 56%. Our own sum over the triangles stands in for the orbits where the usual sheets failed, where ρλ differs over tenfold between directions, or where the tensors at 0 and 295 K lie very far apart. In PBEsol, VASP with BoltzTraP2 repeated 131 cells of up to 8 atoms within a median 2.5% for equal paths and 5% for equal times, though a tenth were over about 20% off, and the worst 73%. The finer settings moved the mean transverse magnetoresistance at 100 T nm by a median 0.3% of itself and up to 20%, where it's over 0.001%. HSE06's k-mesh is twice as coarse as the others', and neither it nor the phonons' meshes were tested.", "lab_check": "Our Hall coefficients missed their lab check, which was fixed beforehand for equal paths. In 15 nonmagnetic compounds at room temperature, two of them silicides and none an aluminide, the main method's differed from the measured ones by a median 59%, with one sign wrong, and 5 of 14 elements' signs were wrong too. For equal times the compounds' differed by 57%, with no sign wrong. With the phonons' own scattering they differed by 39%, with no sign wrong, in the 14 that gave a value. Most of the measurements are of films or were read off figures, and three doubtful ones were left out. Other studies of three of our worst misses, which we looked for only afterwards, differ from those used by up to tenfold and lie nearer to ours, so these figures may overstate our errors up to twofold.", "series": ["Crystals in Fm-3m with 2 Al, 1 Li and 1 X in the primitive cell: Hall coefficients", "Crystals in Fm-3m with 1 Li, 1 Pt and 2 X in the primitive cell: Hall coefficients"], "with_the_phonons'_scattering": {"method": "The linearised Boltzmann equation was solved at 295 K, at each functional's own 0 K lattice and without spin–orbit coupling, with harmonic phonons and their couplings from density-functional perturbation theory. It leaves out thermal expansion, anharmonicity, defects and all other scattering. The mean free path is ρλ over the resistivity, averaged over three axes.", "by_method": {"r²SCAN": {"Hall_coefficient_1e-10_m3_C": 1.9, "resistivity_uohm_cm": 6.25, "mean_free_path_nm": 17.2, "Hall_mobility_cm2_V_s": 30.0, "cell_lengths_A": [6.049, 6.049, 6.049]}, "PBEsol": {"Hall_coefficient_1e-10_m3_C": 1.82, "resistivity_uohm_cm": 6.25, "mean_free_path_nm": 17.0, "Hall_mobility_cm2_V_s": 29.0, "cell_lengths_A": [6.038, 6.038, 6.038]}, "RPBE": {"Hall_coefficient_1e-10_m3_C": 1.88, "resistivity_uohm_cm": 6.89, "mean_free_path_nm": 15.8, "Hall_mobility_cm2_V_s": 27.0, "cell_lengths_A": [6.13, 6.13, 6.13]}}, "the_resistivity's_lab_check": "This method missed its lab check. At room temperature the main method differed from the measured phonon-limited resistivities of 10 compounds by a factor of 1.6 on average (7 too low). Studies of one compound can differ by 70%. It differed from 16 less certain values, most of which include defects' resistance, by a factor of 1.9 on average (15 too low)."}, "Hall_coefficient_at_295_K_for_assumed_scattering_1e-10_m3_C": {"r²SCAN": {"equal_mean_free_paths": 2.34, "equal_relaxation_times": 1.79}, "PBEsol": {"equal_mean_free_paths": 2.27, "equal_relaxation_times": 1.73}, "LAK": {"equal_mean_free_paths": 2.35, "equal_relaxation_times": 1.79}, "HSE06": {"equal_mean_free_paths": 2.31, "equal_relaxation_times": 1.76}, "r²SCAN with spin–orbit coupling": {"equal_mean_free_paths": 2.52, "equal_relaxation_times": 1.87}}, "its_mean_for_equal_paths": {"sign": "All 5 methods with a value have it positive, though they share that assumption.", "range_across_methods_1e-10_m3_C": 0.25, "as_percent_of_their_mean_size": 11.0}, "from_that_mean": {"r²SCAN": {"sign": "as of holes", "Hall_density_1e22_per_cm3": 2.66, "Hall_density_per_atom": 0.369, "Hall_mobility_for_each_nm_of_path_cm2_V_s": 2.18}, "PBEsol": {"sign": "as of holes", "Hall_density_1e22_per_cm3": 2.75, "Hall_density_per_atom": 0.38, "Hall_mobility_for_each_nm_of_path_cm2_V_s": 2.13}, "LAK": {"sign": "as of holes", "Hall_density_1e22_per_cm3": 2.66, "Hall_density_per_atom": 0.368, "Hall_mobility_for_each_nm_of_path_cm2_V_s": 2.18}, "HSE06": {"sign": "as of holes", "Hall_density_1e22_per_cm3": 2.7, "Hall_density_per_atom": 0.373, "Hall_mobility_for_each_nm_of_path_cm2_V_s": 2.16}, "r²SCAN with spin–orbit coupling": {"sign": "as of holes", "Hall_density_1e22_per_cm3": 2.48, "Hall_density_per_atom": 0.343, "Hall_mobility_for_each_nm_of_path_cm2_V_s": 2.15}}, "by_band_in_r²SCAN_for_equal_paths": {"about": "The bands near the Fermi level, upwards in energy, but for those with next to no part. Two that a screw axis sticks together on a face of the zone count as one.", "bands": [{"percent_of_the_conductivity": 9.7, "part_of_the_mean_Hall_coefficient_1e-10_m3_C": 0.5}, {"percent_of_the_conductivity": 35.2, "part_of_the_mean_Hall_coefficient_1e-10_m3_C": 1.28}, {"percent_of_the_conductivity": 55.1, "part_of_the_mean_Hall_coefficient_1e-10_m3_C": 0.56}]}, "magnetoresistance": {"about": "The rise of the resistivity in a field, in % and to no finer than 0.001, for equal paths. It depends only on the field times the path. A mean is over fields and currents along x, y and z. These values have no lab check.", "transverse_mean": {"r²SCAN": {"100 T nm": 0.54, "1000 T nm": 18.0}, "PBEsol": {"100 T nm": 0.56, "1000 T nm": 19.0}, "LAK": {"100 T nm": 0.53, "1000 T nm": 18.0}, "HSE06": {"100 T nm": 0.53, "1000 T nm": 18.0}, "r²SCAN with spin–orbit coupling": {"100 T nm": 0.35, "1000 T nm": 17.0}}, "longitudinal_mean": {"r²SCAN": {"100 T nm": 0.45, "1000 T nm": 15.0}, "PBEsol": {"100 T nm": 0.46, "1000 T nm": 16.0}, "LAK": {"100 T nm": 0.44, "1000 T nm": 15.0}, "HSE06": {"100 T nm": 0.43, "1000 T nm": 15.0}, "r²SCAN with spin–orbit coupling": {"100 T nm": 0.27, "1000 T nm": 10.0}}}, "Fermi_surface": {"r²SCAN": {"rho_lambda_1e-16_ohm_m2": 10.7, "mean_speed_1e5_m_s": 11.2, "ballistic_conductance_1e15_S_m2": {"(001)": 0.682, "(110)": 0.689, "(111)": 0.723}}, "PBEsol": {"rho_lambda_1e-16_ohm_m2": 10.7, "mean_speed_1e5_m_s": 10.7, "ballistic_conductance_1e15_S_m2": {"(001)": 0.688, "(110)": 0.693, "(111)": 0.725}}, "LAK": {"rho_lambda_1e-16_ohm_m2": 10.7, "mean_speed_1e5_m_s": 11.3, "ballistic_conductance_1e15_S_m2": {"(001)": 0.68, "(110)": 0.688, "(111)": 0.722}}, "HSE06": {"rho_lambda_1e-16_ohm_m2": 10.7, "mean_speed_1e5_m_s": 12.3, "ballistic_conductance_1e15_S_m2": {"(001)": 0.681, "(110)": 0.689, "(111)": 0.724}}, "r²SCAN with spin–orbit coupling": {"rho_lambda_1e-16_ohm_m2": 11.7, "mean_speed_1e5_m_s": 10.7, "ballistic_conductance_1e15_S_m2": {"(001)": 0.611, "(110)": 0.636, "(111)": 0.67}}}, "at_0_K": {"Hall_coefficient_1e-10_m3_C": {"r²SCAN": {"equal_mean_free_paths": 2.33, "equal_relaxation_times": 1.79}}, "largest_change_of_a_component_with_finer_meshes_and_sheets_in_r²SCAN": {"equal_mean_free_paths": {"1e-10_m3_C": 0.002, "percent_of_the_largest_component": 0.1}, "equal_relaxation_times": {"1e-10_m3_C": 0.001, "percent_of_the_largest_component": 0.1}}}, "copper_calculated_likewise": {"Hall_coefficient_at_295_K_1e-10_m3_C": {"with_the_phonons'_scattering": {"r²SCAN": -0.399, "PBEsol": -0.389, "RPBE": -0.477}, "equal_mean_free_paths": {"r²SCAN": -0.357, "PBEsol": -0.358, "LAK": -0.35, "HSE06": -0.375}, "equal_relaxation_times": {"r²SCAN": -0.452, "PBEsol": -0.453, "LAK": -0.444, "HSE06": -0.472}}, "transverse_magnetoresistance_at_100_T_nm_percent": {"r²SCAN": 0.027, "PBEsol": 0.027, "LAK": 0.027, "HSE06": 0.028}}, "structure_in_r²SCAN": {"conventional_cell": {"lengths_A": [6.0491, 6.0491, 6.0491], "angles_deg": [90.0, 90.0, 90.0]}, "primitive_vectors_A": [[0.0, 3.0245, 3.0245], [3.0245, 0.0, 3.0245], [3.0245, 3.0245, 0.0]], "fractional_sites": [["Li", 0.0, 0.0, 0.0], ["Pt", 0.5, 0.5, 0.5], ["Al", 0.25, 0.25, 0.25], ["Al", 0.75, 0.75, 0.75]]}, "run_times": ["r²SCAN relaxation of the crystal, with a search for lower electronic states, in our DFT code (4 atoms): 27 s on 32 vCPUs (AMD EPYC).", "r²SCAN Fermi sheets at 295 K, with their orbits in a magnetic field, in our DFT code (4 atoms): 130 s on 16 vCPUs (Intel Xeon).", "r²SCAN Fermi sheets at 0 K, with their orbits in a magnetic field, in our DFT code, 2 runs (4 atoms): 14 s each on 16 vCPUs (AMD EPYC 9R45, Intel Xeon).", "PBEsol Fermi sheets at 295 K, with their orbits in a magnetic field, in our DFT code (4 atoms): 49 s on 16 vCPUs (AMD EPYC).", "LAK Fermi sheets at 295 K, with their orbits in a magnetic field, in our DFT code (4 atoms): 47 s on 16 vCPUs (AMD EPYC).", "HSE06 Fermi sheets at 295 K, with their orbits in a magnetic field, in our DFT code (4 atoms): 78 s on 16 vCPUs (AMD EPYC 9755).", "r²SCAN with spin–orbit coupling Fermi sheets at 295 K, with their orbits in a magnetic field, in our DFT code (4 atoms): 84 s on 16 vCPUs (AMD EPYC 9755).", "r²SCAN phonons and their Hall coefficient, in our DFT code (4 atoms): 310 s on 32 vCPUs (Intel Xeon).", "PBEsol relaxation of the crystal, with a search for lower electronic states, in our DFT code (4 atoms): 10 s on 32 vCPUs (AMD EPYC).", "PBEsol phonons and their Hall coefficient, in our DFT code (4 atoms): 159 s on 32 vCPUs (AMD EPYC).", "RPBE relaxation of the crystal, with a search for lower electronic states, in our DFT code (4 atoms): 12 s on 32 vCPUs (AMD EPYC).", "RPBE phonons and their Hall coefficient, in our DFT code (4 atoms): 112 s on 32 vCPUs (AMD EPYC)."]}